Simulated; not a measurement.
{"formula": "BaCaMg2Ge2", "space_group": "P-3m1", "property": "phonon spectrum", "method": {"name": "harmonic phonons by finite displacements in r²SCAN", "program": "The DFT code for the forces and phonopy 4.13 for the interpolation, with our own scripts for the force constants and sums", "known_error": "In our tests on crystals that r²SCAN makes metals without moments, the entropy at 298 K was typically 2% from the measured one and at worst 13% too low (13 crystals), the highest optical frequency at Γ, without any longitudinal shift, typically 4% and at worst 14% (14), and the zone's boundary wasn't tested."}, "notes": ["The force constants are from frozen waves at 4 distinct wavevectors, on a superlattice that is at least 9 Å across. The softest waves were calculated again with more k-points.", "The electrons are smeared by 0.15 eV, which weakens any anomaly that comes from the Fermi surface.", "On a superlattice under 10 Å across the displacements may be off by 5% or more, since it has few of the long waves on which they rest.", "The sums over the modes are given whether or not the crystal survives to each temperature, and leave out anharmonicity, thermal expansion and the electrons' part.", "The k-points can move a metal's low modes far: in our tests a denser mesh raised one by half in one metal, and made a large imaginary one real in another.", "An instability that the Fermi surface causes between the calculated wavevectors could be missed, as could a weak one to a uniform strain.", "The Debye temperature is that of a Debye spectrum with the same mean frequency, and can lie far from the usual one, which rests on the sound waves.", "The dispersion's lines are in the reciprocal axes of the conventional cell, and run from Γ up to the wave that doubles the primitive cell. A point with * is interpolated, which is least sure for the lowest branches, and can make a real mode imaginary. On a superlattice under 10 Å across, a low mode with * can be off by half or more, as one was in our test of HfVGe."], "caution": "Some of these results are doubtful; see the notes after them.", "values": {"has_imaginary_modes": false, "highest_frequency_cm-1": 303, "optical_frequencies_at_gamma_cm-1": [63, 73, 73, 105, 105, 106, 142, 165, 175, 175, 185, 269, 269, 290, 290], "frequencies_at_zone_boundary_cm-1": {"M": [21, 63, 79, 79, 86, 97, 97, 112, 125, 146, 151, 154, 169, 216, 261, 264, 287, 303], "A": [51, 51, 54, 54, 67, 74, 106, 106, 120, 154, 157, 175, 175, 186, 270, 270, 290, 290], "L": [65, 67, 69, 74, 84, 87, 98, 111, 118, 152, 154, 158, 172, 218, 262, 268, 287, 303]}, "dispersion_cm-1": {"(ζ, 0, 0)": {"ζ = 0": [0, 0, 0, 63, 73, 73, 105, 105, 106, 142, 165, 175, 175, 185, 269, 269, 290, 290], "ζ = 1/8*": [27, 30, 48, 64, 71, 74, 106, 106, 111, 134, 162, 172, 178, 186, 269, 274, 288, 289], "ζ = 1/4*": [48, 52, 61, 68, 80, 84, 107, 110, 122, 130, 159, 164, 165, 201, 267, 277, 288, 288], "ζ = 3/8*": [35, 60, 73, 75, 90, 91, 98, 112, 126, 145, 152, 155, 164, 212, 263, 269, 287, 298], "ζ = 1/2": [21, 63, 79, 79, 86, 97, 97, 112, 125, 146, 151, 154, 169, 216, 261, 264, 287, 303]}, "(ζ, ζ, 0)": {"ζ = 0": [0, 0, 0, 63, 73, 73, 105, 105, 106, 142, 165, 175, 175, 185, 269, 269, 290, 290], "ζ = 1/6*": [52, 55, 61, 70, 84, 88, 102, 116, 126, 132, 148, 158, 175, 199, 270, 279, 280, 292], "ζ = 1/4*": [46, 64, 76, 77, 89, 96, 97, 111, 132, 138, 152, 153, 176, 199, 264, 281, 283, 295], "ζ = 1/3*": [61, 61, 77, 83, 83, 94, 98, 98, 143, 145, 153, 153, 185, 185, 262, 287, 287, 291], "ζ = 1/2": [21, 63, 79, 79, 86, 97, 97, 112, 125, 146, 151, 154, 169, 216, 261, 264, 287, 303]}, "(0, 0, ζ)": {"ζ = 0": [0, 0, 0, 63, 73, 73, 105, 105, 106, 142, 165, 175, 175, 185, 269, 269, 290, 290], "ζ = 1/8*": [15, 15, 20, 70, 72, 72, 105, 105, 105, 144, 165, 175, 175, 185, 270, 270, 290, 290], "ζ = 1/4*": [28, 28, 39, 68, 68, 83, 105, 105, 105, 147, 164, 175, 175, 185, 270, 270, 290, 290], "ζ = 3/8*": [41, 41, 56, 61, 61, 82, 106, 106, 114, 150, 161, 175, 175, 185, 270, 270, 290, 290], "ζ = 1/2": [51, 51, 54, 54, 67, 74, 106, 106, 120, 154, 157, 175, 175, 186, 270, 270, 290, 290]}}, "density_of_states": {"bin_width_cm-1": 20, "percent_of_modes": [0, 1, 7, 15, 12, 10, 8, 12, 7, 2, 4, 0, 0, 11, 11, 1]}, "mean_frequency_cm-1": 151, "mean_frequency_by_element_cm-1": {"Ba": 74, "Ca": 162, "Mg": 212, "Ge": 121}, "debye_temperature_of_the_mean_frequency_K": 289, "widest_gap_cm-1": 43, "branch_groups": [{"branches": 14, "range_cm-1": [0, 218], "kinetic_energy_percent": {"Ge": 41, "Ba": 21, "Mg": 20, "Ca": 18}}, {"branches": 4, "range_cm-1": [261, 303], "kinetic_energy_percent": {"Mg": 81, "Ca": 13}}], "zero_point_energy_meV_per_atom": 28.0, "vibrational_free_energy_meV_per_atom": {"50 K": 27, "100 K": 22, "200 K": -1, "298 K": -34, "600 K": -181, "1000 K": -435}, "vibrational_entropy_J_per_K_mol_atoms": {"50 K": 5.3, "100 K": 14.4, "200 K": 28.3, "298 K": 37.4, "600 K": 54.4, "1000 K": 67.0}, "isochoric_heat_capacity_J_per_K_mol_atoms": {"50 K": 9.4, "100 K": 17.0, "200 K": 22.2, "298 K": 23.6, "600 K": 24.6, "1000 K": 24.8}, "isochoric_specific_heat_at_298_K_J_per_g_K": 0.382, "mean_on_site_force_constant_N_per_m": {"Ba": 50, "Ca": 74, "Mg": 74, "Ge": 72}, "rms_displacement_along_one_axis_at_298_K_Å": {"Ba": 0.116, "Ca": 0.126, "Mg": 0.14, "Ge": 0.106}, "rms_displacement_along_one_axis_at_0_K_Å": {"Ba": 0.043, "Ca": 0.058, "Mg": 0.066, "Ge": 0.047}, "rms_displacement_by_axis_at_298_K_Å": {"Ba": {"c": 0.106, "perpendicular to c": 0.121}, "Ca": {"c": 0.115, "perpendicular to c": 0.131}, "Mg": {"c": 0.192, "perpendicular to c": 0.104}, "Ge": {"c": 0.131, "perpendicular to c": 0.091}}}, "structure": {"cell": {"a": 4.724, "c": 8.215}, "sites": [["Ba", "1a", 0, 0, 0], ["Ca", "1b", 0, 0, 0.5], ["Mg", "2d", "1/3", "2/3", 0.3223], ["Ge", "2d", "1/3", "2/3", 0.7146]], "relaxed_in": "r²SCAN", "starting_structure": "a calculated one from the Alexandria database"}, "ground_state": {"method": "r²SCAN", "program": "dft", "energy_above_hull_meV_per_atom": 66, "magnetic_order": "none"}, "notes_on_the_results": {"notes": ["The zone's boundary is listed only where a wave doubles the cell. The softest mode there has 41% of its kinetic energy on Mg, 33% on Ba and 21% on Ca. Mg moves furthest.", "It's calculated as a metal, without LO–TO splitting, so if the real crystal has a gap, the top of each band of modes may be too low."]}, "run_times": {"this_property": ["r²SCAN single point, 34 runs: from 10 s (6 atoms, 648 k-points) to 2.2 min (12 atoms, 324 k-points) on 16 vCPUs, summing to 22 min.", "r²SCAN single point (6 atoms, 1,536 k-points): 30 s on 4 vCPUs (Intel Xeon).", "phonopy, phonon spectrum and thermal properties from given force constants (6 atoms): 1 s on 4 vCPUs (Intel Xeon).", "phonopy, phonon density of states from given force constants (6 atoms): 1 s on 4 vCPUs (Intel Xeon).", "phonopy, phonon dispersion from given force constants (6 atoms): 1 s on 4 vCPUs (Intel Xeon).", "Together these used 6.0 vCPU-hours."]}}